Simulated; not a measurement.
{"formula": "NiFe2O4", "space_group": "Imma", "property": "relaxed structure and ground state", "method": {"name": "PBE", "program": "dft", "in_general": "The crystal is relaxed with density functional theory in a plane-wave PAW code, using PBE, a GGA functional, with spin. DFT starts from a learned potential's guess (PET-MAD or PET-OMat) where that lies near the starting structure, and from the starting structure too where the guess goes far. A few collinear magnetic orders are tried wherever a moment survives, and the relaxation keeps the starting symmetry unless such an order lowers it. All this is at 0 K, for perfectly ordered crystals, without zero-point energy, spin–orbit coupling, a Hubbard U or long-range dispersion forces.", "caveats": ["The ground state's runs didn't search the filling of the open d or f shell, so a state of lower energy, perhaps with a gap, may have been missed.", "The real crystal is a cubic inverse spinel, with Ni and Fe mixed on the octahedral sites. This is an ordered model of it, in Imma, whose a and b axes lie at 45° to the cube's."]}, "structure": {"cell": {"a": 5.892, "b": 5.929, "c": 8.287}, "sites": [["Ni", "4a", 0, 0, 0], ["Fe", "4c", 0.25, 0.25, 0.25], ["Fe", "4e", 0, 0.25, 0.6237], ["O", "8h", 0, 0.0112, 0.2482], ["O", "8i", 0.2402, 0.25, 0.0074]], "relaxed_in": "PBE", "starting_structure": "a calculated one from the Materials Project", "before_relaxation": {"space_group": "Imma", "cell": {"a": 5.878, "b": 5.881, "c": 8.26}, "sites": [["Ni", "4a", 0, 0, 0], ["Fe", "4c", 0.25, 0.25, 0.25], ["Fe", "4e", 0, 0.25, 0.6225], ["O", "8h", 0, 0.0135, 0.2477], ["O", "8i", 0.2404, 0.25, 0.0084]]}}, "values": {"volume_Å3_per_atom": 10.34, "density_g_per_cm3": 5.38, "formation_energy_eV_per_atom": -1.15, "band_gap_eV": 0.0, "magnetic_order": "ferrimagnetic", "net_spin_moment_μB_per_formula_unit": 1.97, "largest_atomic_spin_moment_μB": 3.53}, "notes_on_the_results": {"notes": ["Relaxed NiFe₂O₄: space group Imma, 14 atoms in the primitive cell, 10.34 Å³ per atom, 5.38 g/cm³", "Neighbours: Ni has 6 O (4 at 2.05 and 2 at 2.06 Å) [NiO₆ octahedron, angles 87 to 93°]. Fe1 has 6 O (2 at 2.01 and 4 at 2.04 Å) [FeO₆ octahedron]. Fe2 has 4 O at 1.88 Å [FeO₄ tetrahedron]. O1 has 3 Fe (1 at 1.88 and 2 at 2.04 Å) and 1 Ni at 2.06 Å. O2 has 2 Fe at 1.88 and 2.01 Å and 2 Ni at 2.05 Å. The shortest Ni–Fe distance is 2.94 Å, Fe–Fe 2.95 Å and Ni–Ni 2.96 Å.", "Formation energy: −1.150 eV per atom, from ferromagnetic fcc Ni (space group Fm-3m), ferromagnetic bcc Fe (space group Im-3m) and O₂ molecules.", "Magnetism: ferrimagnetic, with a net moment of 1.97 μB per formula unit (μ₀M = 0.318 T). Spins are parallel out to 2.96 Å, and opposed in all of the Fe1–Fe2 pairs at 3.43 Å and in all of the Fe2–Ni pairs at 3.45 Å. The moments within atomic spheres, whose radii are about 0.4 of each atom's shortest bond and so grow with it, are Ni 1.39, Fe1 3.53, Fe2 −3.18, O1 0.10, O2 0.07 μB.", "This is the lowest state found from 31 collinear starts. On one structure close to the final one, rougher runs with fewer k-points give the states these energies in meV per Ni or Fe atom, by the share of pairs that are opposed: this order (none of Fe1–Ni at 2.94 Å and all of Fe1–Fe2 at 3.43 Å), −428; all of Fe1–Ni at 2.94 Å and all of Fe1–Fe2 at 3.43 Å, −287; half of Fe1–Ni at 2.94 Å and none of Fe1–Fe2 at 3.43 Å, −275; Fe opposed to Ni (all of Fe1–Ni at 2.94 Å and none of Fe1–Fe2 at 3.43 Å), −157; parallel (1.3 to 3.3 μB on Fe), 0. With each relaxed and with the full k-points, this state lies 116 meV per Ni or Fe atom below the state that parallel spins led to. Some spins of a parallel start turned over by themselves, so there is no relaxed parallel state to compare with. The list leaves out further states, from −240 up.", "Band gap (PBE): none, as the valence and conduction bands overlap, by at least 0.17 eV. The density of states at the Fermi level, averaged over about 0.1 eV, is 0.08 per eV per atom. Its spin polarisation is 1%, in favour of the majority spin. It isn't a half-metal: the minority spin has a gap of 0.11 eV, but the Fermi level lies 0.08 eV above it."]}, "run_times": {"this_calculation": ["PBE single point, 31 runs: from 5 s (14 atoms, 5×5×5 k-mesh, light settings) to 5.0 min (14 atoms, 5×5×5 k-mesh, spin-polarised, light settings) on 4 vCPUs (Intel Xeon), summing to 28 min.", "PBE single point, 6 runs (spin-polarised): from 13 s (14 atoms, 5×5×5 k-mesh, light settings) to 5.5 min (28 atoms, 64 k-points, light settings) on 16 vCPUs, summing to 7.8 min.", "PBE relaxation, 5 runs (spin-polarised): from 77 s (14 atoms, 300 k-points, 9 steps) to 8.8 min (28 atoms, 150 k-points, 6 steps) on 16 vCPUs (Intel Xeon), summing to 28 min.", "PBE single point, with its SCF unconverged (14 atoms, 5×5×5 k-mesh, spin-polarised, light settings): 5.0 min on 4 vCPUs (Intel Xeon).", "PBE single point with band energies, 5 runs (14 atoms, 576 k-points, spin-polarised): from 25 s (bands at 20 k-points) to 99 s (bands at 244 k-points) on 16 vCPUs (Intel Xeon), summing to 4.4 min.", "Together these used 13 vCPU-hours."]}}